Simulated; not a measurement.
{"formula": "Ag2ZnGa3", "space_group": "Pmm2", "property": "orbital make-up of the electronic states", "method": {"name": "r²SCAN, with Löwdin's projections of the states", "program": "our DFT code", "known_error": "In our tests on 61 crystals, our DFT code and VASP agreed within 0.05 eV on a centre and 1 point on a share nine times in ten, but another choice of orbitals often changes a share by 10 to 60% of itself, and typically moves a centre by 0.1 eV, or by 0.3 for an early metal's d and 0.7 for a metal's p."}, "notes": ["Our DFT code projects the states on free atoms' orbitals, made orthogonal by Löwdin's method, and our own script averages over energy, so counts and shares are approximate.", "A shell's centre is the mean energy of the middle 80% of its filled states, over all its element's atoms, and its marks are the means around their 10% and 90% points. Its count includes its share of the bonds, so a formally empty shell has one too.", "In our tests against measurement (in arXiv:1505.05245 and arXiv:2007.11150), r²SCAN put the d states of Zn and Cd 1.6 to 3.2 eV too high.", "Energies are from the Fermi level, and states are counted down to −12 eV, or −17 for Zn 3d, Ga 4s and Ga 4p. A shell may have gaps between its marks, so its centre is a mean and needn't be a level. Weight in a distant band can pull a mark far out, and the centre too.", "Densities of states are of both spins, and are converged to about 5%, except beside narrow peaks and in dips. Those at the Fermi level are averaged over about 0.1 eV, so beside a steep edge they take in its tail.", "The rest of the states lies in shells that aren't named, such as most elements' outer s, or in no orbital, as between the atoms. Most metals' empty p shells aren't projected on, so their neighbours' counts and shares take in part of that weight."], "structure": {"cell": {"a": 2.795, "b": 4.243, "c": 8.806}, "sites": [["Ag", "1a", 0, 0, 0], ["Ag", "1b", 0, 0.5, 0.4333], ["Zn", "1c", 0.5, 0, 0.307], ["Ga", "1c", 0.5, 0, 0.6156], ["Ga", "1d", 0.5, 0.5, 0.1286], ["Ga", "1d", 0.5, 0.5, 0.8023]], "relaxed_in": "r²SCAN", "starting_structure": "a calculated one from the Alexandria database"}, "values": {"filled_shells": {"Ag 4d": {"electrons_per_atom": 9.8, "centre_eV": -5.31, "lower_mark_eV": -6.6, "upper_mark_eV": -4.1}, "Zn 3d": {"electrons_per_atom": 10.0, "centre_eV": -8.0, "lower_mark_eV": -8.3, "upper_mark_eV": -7.4}, "Ga 4s": {"electrons_per_atom": 1.3, "centre_eV": -6.04, "lower_mark_eV": -9.7, "upper_mark_eV": -1.3}, "Ga 4p": {"electrons_per_atom": 2.3, "centre_eV": -3.91, "lower_mark_eV": -8.3, "upper_mark_eV": -0.7}}, "states_at_the_fermi_level_per_eV_per_atom": 0.3, "mean_states_per_eV_per_atom_in_ranges_from_the_fermi_level": {"−1.5 to 0 eV": 0.3, "−0.3 to 0 eV": 0.29, "0 to 0.3 eV": 0.32, "0 to 1.5 eV": 0.35}, "shares_at_the_fermi_level_percent": {"Ga 4p": 55, "Ga 4s": 17, "Ag 4d": 7, "the rest": 21}, "states_at_the_fermi_level_per_eV_per_atom_of_its_element": {"Ag 4d": 0.059, "Zn 3d": 0.008, "Ga 4s": 0.1, "Ga 4p": 0.33}}, "ground_state": {"method": "r²SCAN", "program": "our DFT code", "energy_above_hull_meV_per_atom": 138, "magnetic_order": "none"}, "notes_on_the_results": {"notes": ["Within 1.5 eV of the Fermi level the density of states, per eV and atom and averaged over about 0.1 eV, is highest (0.39) at +1.40 eV. Within 1.5 eV of the Fermi level it is lowest (0.26) at −1.25 eV."]}, "run_times": {"this_property": ["Our DFT code, r²SCAN single point with density of states (6 atoms, 468 k-points, 2,944-point k-mesh for the density of states): 38 s on 16 vCPUs (Intel Xeon)."]}}